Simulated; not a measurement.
{"formula": "SrMg2Au2", "space_group": "I4/mmm", "property": "orbital make-up of the electronic states", "method": {"name": "r²SCAN, with Löwdin's projections of the states", "program": "our DFT code", "known_error": "In our tests on 61 crystals, our DFT code and VASP agreed within 0.05 eV on a centre and 1 point on a share nine times in ten, but another choice of orbitals often changes a share by 10 to 60% of itself, and typically moves a centre by 0.1 eV, or by 0.3 for an early metal's d and 0.7 for a metal's p."}, "notes": ["Our DFT code projects the states on free atoms' orbitals, made orthogonal by Löwdin's method, and our own script averages over energy, so counts and shares are approximate.", "A shell's centre is the mean energy of the middle 80% of its filled states, over all its element's atoms, and its marks are the means around their 10% and 90% points. Its count includes its share of the bonds, so a formally empty shell has one too.", "Energies are from the Fermi level, and states are counted down to −12 eV. A shell may have gaps between its marks, so its centre is a mean and needn't be a level. Weight in a distant band can pull a mark far out, and the centre too.", "Densities of states are of both spins, and are converged to about 5%, except beside narrow peaks and in dips. Those at the Fermi level are averaged over about 0.1 eV, so beside a steep edge they take in its tail.", "The empty d shell of Sr is projected on for the shares, and not for the counts.", "The d shell of Sr is wide enough to take in part of the neighbours' states, so its weight at the Fermi level can be too high.", "These states are calculated without spin–orbit coupling, which would split Au 5d."], "caution": "Some of these results are doubtful; see the notes after them.", "structure": {"cell": {"a": 4.369, "c": 12.386}, "sites": [["Sr", "2a", 0, 0, 0], ["Mg", "4d", 0, 0.5, 0.25], ["Au", "4e", 0, 0, 0.3857]], "relaxed_in": "r²SCAN", "starting_structure": "a calculated one from the Open Quantum Materials Database"}, "values": {"filled_shells": {"Au 5d": {"electrons_per_atom": 9.8, "centre_eV": -4.96, "lower_mark_eV": -5.6, "upper_mark_eV": -4.3}}, "states_at_the_fermi_level_per_eV_per_atom": 0.51, "mean_states_per_eV_per_atom_in_ranges_from_the_fermi_level": {"−1.5 to 0 eV": 0.34, "−0.3 to 0 eV": 0.38, "0 to 0.3 eV": 0.53, "0 to 1.5 eV": 0.52}, "shares_at_the_fermi_level_percent": {"Sr 4d": 33, "Au 5d": 4, "the rest": 63}, "states_at_the_fermi_level_per_eV_per_atom_of_its_element": {"Sr 4d": 0.85, "Au 5d": 0.048}}, "ground_state": {"method": "r²SCAN", "program": "our DFT code", "energy_above_hull_meV_per_atom": 0, "magnetic_order": "none"}, "notes_on_the_results": {"notes": ["Within 1.5 eV of the Fermi level the density of states, per eV and atom and averaged over about 0.1 eV, is highest (0.57) at +1.15 eV. Within 1.5 eV of the Fermi level it is lowest (0.31) at −0.30 eV.", "The rest of the states lies in shells that aren't named, such as most elements' outer s, or in no orbital, as between the atoms. At the Fermi level it is so large that the named shells are a poor description. Most metals' empty p shells aren't projected on, so their neighbours' counts and shares take in part of that weight."]}, "run_times": {"this_property": ["Our DFT code, r²SCAN single point with density of states, 2 runs (5 atoms, 9×9×9 k-mesh, 16×16×16 k-mesh for the density of states): 11 to 12 s each on 16 vCPUs (AMD EPYC).", "Of these, the runs added for the analysis of the shells (methods run: r²SCAN) used 3.2 vCPU-minutes.", "Of these, the runs added for the analysis of the Fermi level (methods run: r²SCAN) used 2.9 vCPU-minutes.", "A calculation may also rest on runs that weren't added for it."]}}